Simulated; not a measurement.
{"formula": "Pd8Pt2Bi", "space_group": "C2/m", "property": "plasma frequency and Fermi velocity", "method": {"name": "r²SCAN", "program": "The DFT code and BoltzTraP2 26.3.1", "known_error": "In our tests on 28 metals, its plasma frequencies missed the measured ones by 13% in the median and were mostly too high, most of all in the magnets Fe and FeSn, at 1.7 and 2.6 times the measured."}, "notes": ["BoltzTraP2 interpolated the bands from 15425 irreducible k-points. The sums over the Fermi surface are at 300 K, without spin–orbit coupling. The plasma frequency is Drude's, unscreened. All electrons are taken to have one mean free path λ, which isn't calculated. Correlations that make electrons heavier are left out."], "values": {"plasma_frequency_eV": 3.15, "rms_fermi_velocity_1e5_m_per_s": 2.27, "resistivity_times_mean_free_path_1e-16_ohm_m2": 13.6, "lowest_plasma_frequency_eV": 2.76, "highest_plasma_frequency_eV": 3.47, "resistivity_times_mean_free_path_along_best_axis_1e-16_ohm_m2": 11.8, "resistivity_times_mean_free_path_along_worst_axis_1e-16_ohm_m2": 16.5}, "structure": {"cell": {"a": 14.368, "b": 4.001, "c": 6.198, "beta": 104.16}, "sites": [["Pd", "4i", 0.0927, 0, 0.4588], ["Pd", "4i", 0.1848, 0, 0.9086], ["Pd", "4i", 0.3614, 0, 0.8139], ["Pd", "4i", 0.4522, 0, 0.277], ["Pt", "4i", 0.2729, 0, 0.3667], ["Bi", "2a", 0, 0, 0]], "relaxed_in": "r²SCAN", "starting_structure": "a calculated one from the Alexandria database"}, "ground_state": {"method": "r²SCAN", "program": "dft", "energy_above_hull_meV_per_atom": 15, "magnetic_order": "none"}, "notes_on_the_results": {"notes": ["The plasma frequency is 3.47 eV at 8° from the normal to the ab plane, 3.19 along b and 2.76 at 8° from a, with a root mean square of 3.15. On their own k-mesh, these sums have 1.15 states per eV and atom at the Fermi level.", "The resistivity times λ is 11.8 × 10⁻¹⁶ Ω m² at 7° from the normal to the ab plane, 13.2 along b and 16.5 at 7° from a, with a harmonic mean of 13.6."]}, "run_times": {"this_property": ["r²SCAN single point with band energies, 41 runs (11 atoms, 280 k-points): from 15 s (bands at 128 k-points) to 36 s (bands at 812 k-points) on 16 vCPUs (AMD EPYC), summing to 19 min.", "BoltzTraP2, band interpolation and Boltzmann transport, 4 runs (11 atoms): from 4 s (10 bands, 128 irreducible k-points) to 41 s (10 bands, 2,691 irreducible k-points) on 4 vCPUs (AMD EPYC), summing to 56 s.", "BoltzTraP2, band interpolation and Boltzmann transport, 2 runs (11 atoms, 10 bands): 2.7 min (7,454 irreducible k-points) and 11 min (15,425 irreducible k-points) on 32 vCPUs (AMD EPYC).", "Together these used 12 vCPU-hours."]}}